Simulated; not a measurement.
{"formula": "Pb(HF)2(AsF6)2", "space_group": "P-1", "property": "band gap", "method": {"name": "HSE06, without phonons or spin–orbit coupling, but for the values that name the coupling", "program": "dft", "known_error": "In our tests on ten halides of Tl or Pb, HSE06 without spin–orbit coupling missed the measured gap by 0.3 eV on average, either way."}, "notes": ["HSE06's band edges were sought on its k-mesh, at points where the ground state's bands lie at or near their edges, and where its own levels pointed to a narrower gap. So a place that symmetry doesn't fix is usually taken from those bands, and is only rough.", "The change that spin–orbit coupling makes to the gap is from HSE06 made self-consistent with it.", "In our tests on five halides of Tl or Pb, HSE06's gap with the coupling was 0.4 to 1.0 eV narrower than the measured one.", "Coordinates of k are in the reciprocal axes of the conventional cell."], "caution": "The crystal's structure or ground state is in some doubt; see the notes after the results.", "values": {"band_gap_eV": 7.32, "gap_type": "indirect, but nearly direct", "valence_top_at": "near k = (−0.29, 0.18, 0.09)", "conduction_bottom_at": "zone-boundary point k = (0, 0.5, 0)", "least_direct_gap_eV": 7.35, "least_direct_gap_at": "zone-boundary point k = (0, 0.5, 0)", "band_gap_with_spin_orbit_eV": 6.98, "gap_type_with_spin_orbit": "indirect", "least_direct_gap_with_spin_orbit_eV": 7.01}, "structure": {"cell": {"a": 4.939, "b": 7.298, "c": 7.568, "alpha": 94.89, "beta": 78.79, "gamma": 76.38}, "sites": [["Pb", "1a", 0, 0, 0], ["As", "2i", 0.3822, 0.3241, 0.259], ["H", "2i", 0.0927, 0.3516, 0.799], ["F", "2i", 0.0797, 0.4268, 0.1764], ["F", "2i", 0.1783, 0.3158, 0.4648], ["F", "2i", 0.1826, 0.2227, 0.8054], ["F", "2i", 0.3403, 0.0969, 0.1784], ["F", "2i", 0.3055, 0.7997, 0.6835], ["F", "2i", 0.4059, 0.6891, 0.9614], ["F", "2i", 0.4322, 0.5413, 0.3203]], "relaxed_in": "r²SCAN+rVV10", "starting_structure": "a guess, made by putting other elements into another crystal's structure, and relaxing or resizing it with learned potentials"}, "ground_state": {"method": "r²SCAN+rVV10", "program": "dft", "energy_above_hull_meV_per_atom": 15, "band_gap_eV": 6.13, "band_gap_with_spin_orbit_eV": 5.86, "magnetic_order": "none"}, "notes_on_the_results": {"notes": ["The remaining notes are on the crystal's structure and ground state.", "The crystal's relaxation moved far from the starting structure."]}, "run_times": {"this_property": ["HSE06 single point with band energies, 2 runs (19 atoms): 12 s (18 k-points, bands at 3 k-points) and 17 s (24 k-points, bands at 7 k-points) on 16 vCPUs (Intel Xeon).", "HSE06+SOC single point with band energies (19 atoms, 18 k-points, bands at 3 k-points): 3.6 min on 16 vCPUs (Intel Xeon).", "Together these used 66 vCPU-minutes."]}}